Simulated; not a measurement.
{"formula": "Na3In3GeI8", "space_group": "R-3m", "property": "relaxed structure and formation energy", "method": {"name": "r²SCAN+rVV10", "program": "our DFT code"}, "notes": ["A learned potential took the relaxation's first steps, and DFT finished it. No distortion of lower symmetry was looked for, except any that an order of spins or orbitals brings, so the crystal may be unstable against one.", "The values with spin–orbit coupling rest on a further run, with no atom moved. All the others leave it out. In our tests on six compounds, our DFT code and VASP differed by 0.01 eV per atom on average in the coupling's effect on the formation energy.", "The hull is built from a list of measured and predicted phases of these elements, in the same method. Most of those were relaxed by a learned potential and then loosely by DFT, which in a few left the potential's cell as it was.", "A label such as I1 counts that element's sites, in the structure's order.", "The formation energy is relative to bcc Na, fcc In, diamond Ge and solid I₂.", "Our list of phases has no other structure of this formula, so none was compared.", "The gap of a halide in r²SCAN+rVV10 is typically 25 to 35% too narrow, by our tests."], "values": {"formation_energy_eV_per_atom": -0.808, "energy_above_hull_meV_per_atom": 88, "cohesive_energy_eV_per_atom": 2.61, "band_gap_eV": 2.03, "gap_is_direct": false, "least_direct_gap_eV": 2.27, "density_g_per_cm3": 4.33, "volume_Å3_per_atom": 38.39, "magnetic_order": "none", "formation_energy_with_spin_orbit_eV_per_atom": -0.793, "band_gap_with_spin_orbit_eV": 1.95, "least_direct_gap_with_spin_orbit_eV": 2.2, "dimensions_of_bonding": 3, "is_polar": false, "nearest_neighbours_Å": {"Ge–I": 3.05, "Na–I": 3.18, "In–I": 3.44}, "neighbours": {"Na": "6 I (2 at 3.18 and 4 at 3.19 Å) [NaI₆ octahedron, angles 84 to 96°]", "In": "6 I (2 at 3.44 and 4 at 3.45 Å) [InI₆ octahedron, angles 79 to 101°]", "Ge": "6 I at 3.05 Å [GeI₆ octahedron]", "I1": "3 Na at 3.18 Å and 3 In at 3.44 Å", "I2": "1 Ge at 3.05 Å, 2 Na at 3.19 Å and 2 In at 3.45 Å"}, "lowest_mixture_of_other_formulas": [{"formula": "In2I3", "space_group": "P2_12_12_1", "share_of_atoms": 0.333, "formation_energy_eV_per_atom": -0.566, "structure_is_by_analogy": true}, {"formula": "NaInI3", "space_group": "P2_1/m", "share_of_atoms": 0.333, "formation_energy_eV_per_atom": -0.945, "structure_is_by_analogy": true}, {"formula": "NaI", "space_group": "Fm-3m", "share_of_atoms": 0.267, "formation_energy_eV_per_atom": -1.472, "structure_is_from": "the Materials Project"}, {"formula": "Ge", "share_of_atoms": 0.067}], "energy_above_that_mixture_meV_per_atom": 88}, "structure": {"cell": {"a": 9.107, "c": 24.053}, "sites": [["Na", "9d", 0.5, 0, 0.5], ["In", "9e", 0.5, 0, 0], ["Ge", "3b", 0, 0, 0.5], ["I", "6c", 0, 0, 0.2411], ["I", "18h", 0.1597, 0.8403, 0.5713]], "relaxed_in": "r²SCAN+rVV10", "before_relaxation": {"source": "a calculated one from the Alexandria database", "space_group": "R-3m", "cell": {"a": 9.363, "c": 24.242}, "sites": [["Na", "9d", 0.5, 0, 0.5], ["In", "9e", 0.5, 0, 0], ["Ge", "3b", 0, 0, 0.5], ["I", "6c", 0, 0, 0.2416], ["I", "18h", 0.157, 0.843, 0.5708]]}}, "notes_on_the_results": {"notes": ["Through its 6 I, Na shares edges with 4 Na, 4 In and 2 Ge, and corners with 6 In. Through its 6 I, In shares edges with 4 Na, 4 In and 2 Ge, and corners with 6 Na. Through its 6 I, Ge shares edges with 6 Na and 6 In.", "No moments survive from a start with parallel spins.", "The band gap is indirect, from the zone-boundary point k = (0, 0, 1.5) to the zone-boundary point k = (0.5, 0, 0.5). The least direct gap lies at the zone-boundary point k = (0, 0, 1.5). Here k is in the reciprocal axes of the conventional cell."], "on_the_method": {"known_error": "On compounds with a large volume per atom in our tests, it missed measured formation enthalpies by 0.06 eV per atom and volumes by 1.7% on average. Its competing phases and elements may have used any of our builds. Put on one zero, their energies agreed within 0.13 meV per atom in nine of ten, but about one magnetic run in fifty ended in another state."}}, "run_times": {"relaxation_and_ground_state": ["The learned potential PET-MAD, first guess at the structure, which DFT may not use (15 atoms): 13 s on 4 vCPUs (AMD EPYC).", "Our DFT code, r²SCAN+rVV10 single point, 2 runs (15 atoms, 16 k-points): 13 s (spin-polarised) and 14 s on 4 vCPUs.", "Our DFT code, r²SCAN+rVV10 relaxation (15 atoms, 16 k-points, 5 steps): 30 s on 4 vCPUs (Intel Xeon).", "Our DFT code, r²SCAN+rVV10 relaxation (15 atoms, 4×4×4 k-mesh, 2 steps): 12 s on 16 vCPUs (AMD EPYC).", "Our DFT code, r²SCAN+rVV10 single point with band energies, 2 runs (15 atoms, 16 k-points): 16 s (bands at 20 k-points) and 21 s (bands at 30 k-points) on 16 vCPUs (Intel Xeon).", "Our DFT code, r²SCAN+rVV10+SOC single point with band energies (15 atoms, 16 k-points, bands at 9 k-points): 16 s on 16 vCPUs (Intel Xeon).", "Together these used 22 vCPU-minutes."]}}